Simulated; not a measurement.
{"formula": "Ca12Bi4N3S", "space_group": "Im-3m", "property": "relaxed structure and formation energy", "method": {"name": "r²SCAN+rVV10", "program": "our DFT code"}, "notes": ["A learned potential took the relaxation's first steps, and DFT finished it. No distortion of lower symmetry was looked for, except any that an order of spins or orbitals brings, so the crystal may be unstable against one.", "The values with spin–orbit coupling rest on a further run, with no atom moved. All the others leave it out. In our tests on six compounds, our DFT code and VASP differed by 0.01 eV per atom on average in the coupling's effect on the formation energy.", "The hull is built from a list of measured and predicted phases of these elements, in the same method. Most of those were relaxed by a learned potential and then loosely by DFT, which in a few left the potential's cell as it was.", "Without spin–orbit coupling, which lowers free atoms of Tl, Pb, Bi and Po, the cohesive energy is too high.", "The states at the Fermi level are averaged over about 0.1 eV.", "A label such as Ca1 counts that element's sites, in the structure's order.", "Our list of phases has no other structure of this formula, so none was compared."], "values": {"formation_energy_eV_per_atom": -1.294, "energy_above_hull_meV_per_atom": 36, "cohesive_energy_eV_per_atom": 4.01, "band_gap_eV": 0.0, "states_at_fermi_level_per_eV_per_atom": 0.15, "unenhanced_sommerfeld_coefficient_mJ_per_K2_per_mol_of_atoms": 0.36, "density_g_per_cm3": 4.7, "volume_Å3_per_atom": 24.58, "magnetic_order": "none", "formation_energy_with_spin_orbit_eV_per_atom": -1.276, "band_gap_with_spin_orbit_eV": 0.0, "states_at_fermi_level_with_spin_orbit_per_eV_per_atom": 0.15, "dimensions_of_bonding": 3, "is_polar": false, "nearest_neighbours_Å": {"Ca–N": 2.3, "Ca–S": 2.68, "Ca–Bi": 3.52}, "neighbours": {"Ca1": "2 N at 2.49 Å (180° apart), 8 Ca (4 at 3.38 and 4 at 3.52 Å) and 4 Bi at 3.52 Å", "Ca2": "1 N at 2.30 Å, 1 S at 2.68 Å (N–Ca–S 180°), 4 Ca at 3.38 Å and 4 Bi at 3.52 Å", "Bi": "12 Ca at 3.52 Å [cuboctahedron]", "N": "6 Ca (2 at 2.30 and 4 at 2.49 Å) [NCa₆ octahedron]", "S": "6 Ca at 2.68 Å [SCa₆ octahedron]"}, "lowest_mixture_of_other_formulas": [{"formula": "Ca3BiN", "space_group": "Pm-3m", "share_of_atoms": 0.75, "formation_energy_eV_per_atom": -1.254, "structure_is_from": "the Materials Project"}, {"formula": "Ca2Bi", "space_group": "I4/mmm", "share_of_atoms": 0.15, "formation_energy_eV_per_atom": -0.938, "structure_is_from": "the Materials Project"}, {"formula": "CaS", "space_group": "Fm-3m", "share_of_atoms": 0.1, "formation_energy_eV_per_atom": -2.485, "structure_is_from": "the Materials Project"}], "energy_above_that_mixture_meV_per_atom": 36}, "structure": {"cell": {"a": 9.944}, "sites": [["Ca", "12d", 0.25, 0, 0.5], ["Ca", "12e", 0.2692, 0, 0], ["Bi", "8c", 0.25, 0.25, 0.25], ["N", "6b", 0, 0.5, 0.5], ["S", "2a", 0, 0, 0]], "relaxed_in": "r²SCAN+rVV10", "before_relaxation": {"source": "a calculated one from the Alexandria database", "space_group": "Im-3m", "cell": {"a": 10.059}, "sites": [["Ca", "12d", 0.25, 0, 0.5], ["Ca", "12e", 0.2694, 0, 0], ["Bi", "8c", 0.25, 0.25, 0.25], ["N", "6b", 0, 0.5, 0.5], ["S", "2a", 0, 0, 0]]}}, "notes_on_the_results": {"notes": ["The formation energy is relative to fcc Ca, rhombohedral Bi, N₂ molecules and orthorhombic S₈.", "No moments survive from a start with parallel spins.", "Its Fermi level lies about 0.7 eV above a gap of about 1.0 eV, with 1 electron between them for every 20 atoms."], "on_the_method": {"known_error": "On compounds with a large volume per atom in our tests, it missed measured formation enthalpies by 0.06 eV per atom and volumes by 1.7% on average. Its competing phases and elements may have used any of our builds. Put on one zero, their energies agreed within 0.13 meV per atom in nine of ten, but about one magnetic run in fifty ended in another state."}}, "run_times": {"relaxation_and_ground_state": ["The learned potential PET-MAD, first guess at the structure, which DFT may not use (20 atoms): 15 s on 4 vCPUs (AMD EPYC).", "Our DFT code, r²SCAN+rVV10 single point, 2 runs (20 atoms): 12 s (4×4×4 k-mesh, light settings) and 30 s (3×3×3 k-mesh, spin-polarised) on 4 vCPUs (AMD EPYC).", "Our DFT code, r²SCAN+rVV10 single point, 2 runs (20 atoms): 8 s (6×6×6 k-mesh) and 8 s (4×4×4 k-mesh, spin-polarised, light settings) on 16 vCPUs (AMD EPYC).", "Our DFT code, r²SCAN+rVV10 relaxation (20 atoms, 5×5×5 k-mesh, 5 steps): 13 s on 16 vCPUs (AMD EPYC).", "Our DFT code, r²SCAN+rVV10 single point with band energies (20 atoms, 5×5×5 k-mesh, bands at 29 k-points): 13 s on 16 vCPUs (AMD EPYC).", "Our DFT code, r²SCAN+rVV10 single point with density of states (20 atoms, 32 k-points, 256-point k-mesh for the density of states): 13 s on 16 vCPUs (AMD EPYC).", "Our DFT code, r²SCAN+rVV10+SOC single point with density of states (20 atoms, 32 k-points, 256-point k-mesh for the density of states): 26 s on 16 vCPUs (AMD EPYC).", "Together these used 25 vCPU-minutes."]}}